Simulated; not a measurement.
{"formula": "KAg2NpCl8", "space_group": "P-1", "property": "electric field gradients and quadrupole couplings", "method": {"name": "r²SCAN+U (U = 1 eV on Np)", "program": "dft", "known_error": "In our tests on 74 crystals, none a known magnet or with a U, 83 quadrupole couplings lay typically 10% from the measured ones, but small ones can be far off, and in four salts with nearly degenerate d orbitals Fe's Mössbauer splittings were mostly 1.6 to 3 times too large."}, "notes": ["The gradients are for atoms at rest. Vzz is the tensor's principal value of largest size. A coupling is the size of eQVzz/h, for the isotope's tabulated quadrupole moment Q (Stone, IAEA, INDC(NDS)-0833, 2021). A site's number counts its element's sites in the structure's order.", "Spin–orbit coupling is left out, which can move the gradients at and beside Np. In our tests it moved some heavy elements' by next to nothing, and Bi's in Bi₂Se₃ by over half.", "The gradients are those of the magnetic state, whose order, uneven filling of the orbitals or slight distortion can give a site a gradient or an asymmetry that the structure's symmetry forbids. Where it makes a site's atoms differ, the largest is given. An NQR line leaves out the hyperfine field of that order, which would split it.", "The remaining notes are on the crystal's structure and ground state.", "The ground state's moments on neptunium are the spins alone, without the orbital moments that spin–orbit coupling brings. The real moments on neptunium, and their order, may be quite different, or they may vanish.", "r²SCAN+U can choose the wrong magnetic order, or give one to a crystal that really has none."], "caution": "Some of these results are doubtful; see the notes after them.", "values": {"sites": {"K": {"Vzz_1e21_V_per_m2": 1.2, "asymmetry": 0.03, "isotope": "39K", "quadrupole_coupling_size_MHz": 1.76, "highest_NQR_line_MHz": 0.879}, "Ag": {"Vzz_1e21_V_per_m2": 2.37, "asymmetry": 0.58}, "Np": {"Vzz_1e21_V_per_m2": null}, "Cl1": {"Vzz_1e21_V_per_m2": 4.82, "asymmetry": 0.85, "Vzz_axis": "towards a neighbouring Np", "isotope": "35Cl", "quadrupole_coupling_size_MHz": 9.52, "highest_NQR_line_MHz": 5.3}, "Cl2": {"Vzz_1e21_V_per_m2": -5.33, "asymmetry": 0.28, "Vzz_axis": "at 85° to its shortest bond (to Np)", "isotope": "35Cl", "quadrupole_coupling_size_MHz": 10.5, "highest_NQR_line_MHz": 5.34}, "Cl3": {"Vzz_1e21_V_per_m2": -7.07, "asymmetry": 0.64, "Vzz_axis": "at 88° to its shortest bond (to Ag)", "isotope": "35Cl", "quadrupole_coupling_size_MHz": 14.0, "highest_NQR_line_MHz": 7.45}, "Cl4": {"Vzz_1e21_V_per_m2": 17.7, "asymmetry": 0.39, "Vzz_axis": "along b", "isotope": "35Cl", "quadrupole_coupling_size_MHz": 34.9, "highest_NQR_line_MHz": 17.9}}}, "structure": {"cell": {"a": 6.481, "b": 6.773, "c": 10.567, "alpha": 127.98, "beta": 85.93, "gamma": 102.43}, "sites": [["K", "1a", 0, 0, 0], ["Ag", "2i", 0.4452, 0.2913, 0.802], ["Np", "1b", 0, 0, 0.5], ["Cl", "2i", 0.1019, 0.615, 0.2243], ["Cl", "2i", 0.1266, 0.8539, 0.6549], ["Cl", "2i", 0.3832, 0.2791, 0.5596], ["Cl", "2i", 0.5082, 0.2218, -0.0022]], "relaxed_in": "r²SCAN+U (U = 1 eV on Np)", "starting_structure": "a calculated one from the Alexandria database"}, "ground_state": {"method": "r²SCAN+U", "program": "dft", "energy_above_hull_meV_per_atom": 38, "magnetic_order": "antiferromagnetic"}, "notes_on_the_results": {"notes": ["In 10²¹ V/m², Vzz comes out as −5.67 (asymmetry 0.51) at Np. That isn't given as a value, since the f shell may be partly filled, and this calculation can't be relied on for which of its orbitals are filled.", "By Löwdin's projections, Cl2's p orbital along the axis of Vzz holds 1.87 electrons, and the two across it 1.77 each on average; Cl3's p orbital along the axis of Vzz holds 1.87 electrons, and the two across it 1.75 each on average; Cl4's p orbital along the axis of Vzz holds 1.64 electrons, and the two across it 1.93 each on average. These counts move charge from anions to cations, so they compare only between sites with like neighbours, and to about 0.03 electron. In our tests such counts followed large changes of a gradient, but not always those of about 10%.", "Where the asymmetry is near 1, Vzz's sign and axis say little.", "The remaining notes are on the crystal's structure and ground state.", "The crystal's relaxation moved far from the starting structure.", "The electrons with a U may settle in several states, and this is the lowest that a search found in this cell."]}, "run_times": {"this_property": ["r²SCAN+U single point with electric field gradients (24 atoms, 144 k-points, spin-polarised): 2.8 min on 16 vCPUs (Intel Xeon).", "r²SCAN+U single point (24 atoms, 144 k-points, spin-polarised): 4.2 min on 16 vCPUs (Intel Xeon).", "Together these used 1.9 vCPU-hours."]}}